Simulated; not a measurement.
{"formula": "SrLa2In3", "space_group": "P4/mmm", "property": "relaxed structure and formation energy", "method": {"name": "r²SCAN", "program": "dft", "known_error": "On alloys and other crystals with few anions or none in our tests, it missed measured formation enthalpies by 0.05 eV per atom and volumes by 1.5% on average. Its competing phases and elements may have used any of our builds. Put on one zero, their energies agreed within 0.13 meV per atom in nine of ten, but about one magnetic run in fifty ended in another state."}, "notes": ["A learned potential took the relaxation's first steps, and DFT finished it. No distortion of lower symmetry was looked for, except any that an order of spins or orbitals brings, so the crystal may be unstable against one.", "The hull is built from a list of measured and predicted phases of these elements, in the same method. Most of those were relaxed by a learned potential and then loosely by DFT, which in a few left the potential's cell as it was.", "The states at the Fermi level are averaged over about 0.1 eV.", "A label such as In1 counts that element's sites, in the structure's order.", "The formation energy is relative to fcc Sr (ferromagnetic in r²SCAN, unlike the real metal; the moments lower that metal by about 8 meV per Sr atom), double hcp La and tetragonal In.", "Our list of phases has no other structure of this formula, so none was compared."], "structure": {"cell": {"a": 4.012, "c": 11.875}, "sites": [["Sr", "1a", 0, 0, 0], ["La", "2g", 0, 0, 0.3335], ["In", "1d", 0.5, 0.5, 0.5], ["In", "2h", 0.5, 0.5, 0.1759]], "relaxed_in": "r²SCAN", "before_relaxation": {"source": "a calculated one from the Alexandria database", "space_group": "P4/mmm", "cell": {"a": 3.96, "c": 12.188}, "sites": [["Sr", "1a", 0, 0, 0], ["La", "2g", 0, 0, 0.3344], ["In", "1d", 0.5, 0.5, 0.5], ["In", "2h", 0.5, 0.5, 0.1738]]}}, "values": {"formation_energy_eV_per_atom": -0.597, "energy_above_hull_meV_per_atom": 31, "cohesive_energy_eV_per_atom": 3.41, "band_gap_eV": 0.0, "states_at_fermi_level_per_eV_per_atom": 0.55, "unenhanced_sommerfeld_coefficient_mJ_per_K2_per_mol_of_atoms": 1.31, "density_g_per_cm3": 6.17, "volume_Å3_per_atom": 31.85, "magnetic_order": "none", "dimensions_of_bonding": 3, "is_polar": false, "nearest_neighbours_Å": {"La–In": 3.4, "Sr–In": 3.52}, "neighbours": {"Sr": "8 In at 3.52 Å, 2 La at 3.96 Å and 4 Sr at 4.01 Å", "La": "8 In (4 at 3.40 and 4 at 3.46 Å), 5 La (1 at 3.95 and 4 at 4.01 Å) and 1 Sr at 3.96 Å", "In1": "8 La at 3.46 Å", "In2": "4 La at 3.40 Å and 4 Sr at 3.52 Å"}, "shortest_distances_of_other_pairs_Å": {"In–In": 3.85}, "lowest_mixture_of_other_formulas": [{"formula": "LaIn", "space_group": "I4/mmm", "share_of_atoms": 0.667, "formation_energy_eV_per_atom": -0.66, "structure_is_from": "our own calculations"}, {"formula": "SrIn", "space_group": "Fdd2", "share_of_atoms": 0.333, "formation_energy_eV_per_atom": -0.564, "structure_is_from": "the Materials Project"}], "energy_above_that_mixture_meV_per_atom": 31}, "notes_on_the_results": {"notes": ["The relaxed crystal is itself among the listed phases, one from Alexandria.", "No lower state came from starting with parallel or opposed spins."]}, "run_times": {"relaxation_and_ground_state": ["The learned potential PET-MAD, first guess at the structure, which DFT may not use (6 atoms): 20 s on 4 vCPUs (AMD EPYC).", "r²SCAN single point, 14 runs: from 8 s (6 atoms, 243 k-points, light settings) to 23 s (12 atoms, 98 k-points, spin-polarised, light settings) on 4 vCPUs (AMD EPYC), summing to 3.2 min.", "r²SCAN single point (12 atoms, 128 k-points, spin-polarised, light settings): 13 s on 16 vCPUs (AMD EPYC).", "r²SCAN relaxation (6 atoms, 196 k-points, 5 steps): 17 s on 4 vCPUs (AMD EPYC).", "r²SCAN single point with band energies (6 atoms, 256 k-points, bands at 115 k-points): 17 s on 4 vCPUs (AMD EPYC).", "Together these used 20 vCPU-minutes."]}}